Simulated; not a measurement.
{"formula": "Ba3Lu4O9", "space_group": "R3", "property": "thermal expansion", "method": {"name": "the quasi-harmonic approximation to first order (Grüneisen's relation), by finite displacements in r²SCAN", "program": "The DFT code for the forces and stresses, with our own scripts for the phonons and their sums", "known_error": "In our test of r²SCAN on 31 insulators without moments, mostly simple and all bonded in three dimensions, the mean coefficient near 300 K was typically 9% from the measured one, and nine in ten were within 20%, while the seven whose axes were compared, all uniaxial, were typically 1 × 10⁻⁶/K off along an axis and 4 at worst, which a crystal that expands more may exceed."}, "notes": ["The phonons are frozen waves at 3 special wavevectors, in supercells of up to 32 atoms, with the crystal pulled and pushed by up to 0.8%.", "The modes and the stiffness are kept as at 0 K, so above 300 K a real crystal's coefficient usually rises further than these do.", "The full quasi-harmonic approximation, which lets the crystal soften as it swells, tends to overshoot in insulators. Here the full approximation takes each frequency as a straight line in the strain. In our test on seven cubic crystals, a fifth to a third of its rise over the first-order value came from that simplification.", "The middle third of the modes may mix unlike ones, so its mean frequency may be that of none of them.", "The listed modes are at the volume of 0 K, and their Grüneisen parameters are for pressure from all sides. A single mode's is less sure than a group's, above all at a low frequency.", "Left out are defects, melting and other changes of phase, and any anharmonicity beyond the modes' shift with strain.", "A mean coefficient is over the directions, and at one temperature unless a range is named. The bulk moduli are Reuss's bound. Those at 0 and 300 K are the static lattice's at those temperatures' volumes, so they have only the softening that comes from swelling. The modes are grouped by frequency, and their Grüneisen parameters are weighted by heat capacity. Those, the thermal pressures and any compliances are at the volume of 0 K with zero-point motion, and the mean coefficient is the thermal pressure over three times the modulus there.", "Wavevectors q are in the reciprocal axes of the conventional cell.", "The remaining notes are on the crystal's structure and ground state.", "The gap in r²SCAN is typically 20 to 30% too narrow, by our tests."], "structure": {"cell": {"a": 5.999, "c": 24.866}, "sites": [["Ba", "3a", 0, 0, 0], ["Ba", "3a", 0, 0, 0.1617], ["Ba", "3a", 0, 0, 0.5829], ["Lu", "3a", 0, 0, 0.2987], ["Lu", "3a", 0, 0, 0.4233], ["Lu", "3a", 0, 0, 0.7373], ["Lu", "3a", 0, 0, 0.8623], ["O", "9b", 0.0009, 0.5412, 0.5808], ["O", "9b", 0.0137, 0.443, 0.0247], ["O", "9b", 0.1134, 0.7646, 0.4683]], "relaxed_in": "r²SCAN", "starting_structure": "a calculated one from the Materials Project"}, "values": {"mean_linear_expansion_at_300_K_1e-6_per_K": 9.1, "expansion_by_axis_at_300_K_1e-6_per_K": {"a": 8.5, "b": 8.5, "c": 10.4}, "thermal_pressure_by_axis_at_300_K_MPa_per_K": {"a": 3.1, "b": 3.1, "c": 3.4}, "compliances_at_0_K_per_TPa": {"S11 + S12": 3.72, "S13": -0.94, "S33": 4.8}, "mean_linear_expansion_by_temperature_1e-6_per_K": {"100 K": 5.5, "200 K": 8.0, "300 K": 9.1, "400 K": 9.7, "500 K": 10.0, "700 K": 10.2, "1000 K": 10.4, "1300 K": 10.5}, "mean_linear_expansion_from_300_to_1000_K_1e-6_per_K": 10.1, "fully_quasi_harmonic_expansion_at_300_K_1e-6_per_K": 9.6, "mean_gruneisen_parameter_at_300_K": 1.47, "mean_frequency_by_third_of_the_modes_cm-1": {"lowest": 90, "middle": 211, "highest": 462}, "gruneisen_parameter_by_third_of_the_modes": {"lowest": 1.8, "middle": 1.3, "highest": 1.3}, "part_of_mean_expansion_by_third_of_the_modes_1e-6_per_K": {"lowest": 4.1, "middle": 2.8, "highest": 2.2}, "thermal_pressure_at_300_K_MPa_per_K": 3.2, "zero_point_swelling_percent_of_volume": 0.55, "volume_at_300_K_Å3_per_atom": 16.33, "density_at_300_K_g_per_cm3": 7.98, "static_bulk_modulus_GPa": 120, "bulk_modulus_at_0_K_GPa": 118, "bulk_modulus_at_300_K_GPa": 115, "heat_capacity_at_constant_pressure_at_300_K_J_per_K_mol_atoms": 21.6, "specific_heat_at_300_K_J_per_g_K": 0.276, "calculated_wavevectors": [{"at": "q = (0, 0, 3/2)", "percent_of_zone": 25.0, "modes_as_cm-1_and_gruneisen_parameter": [[39, 1.5], [39, 1.5], [41, 2.7], [52, 1.2], [52, 1.2], [92, 1.2], [95, 4.0], [95, 4.0], [99, 1.1], [107, 1.1], [110, 2.6], [110, 2.6], [120, 1.9], [120, 1.9], [127, 1.7], [143, 2.6], [154, 1.1], [154, 1.7], [154, 1.7], [163, 1.8], [163, 1.8], [176, 1.48], [195, 0.59], [195, 0.59], [212, 0.99], [215, 1.61], [216, 1.43], [216, 1.43], [227, 0.71], [227, 0.71], [286, 0.72], [286, 0.72], [319, 0.83], [319, 0.83], [357, 1.05], [357, 1.05], [403, 0.87], [418, 0.51], [452, 2.03], [452, 2.03], [457, 0.77], [483, 1.85], [483, 1.85], [516, 2.09], [516, 2.09], [594, 1.33], [637, 1.24], [673, 1.43]]}, {"at": "q = (1/2, 0, 1/2)", "percent_of_zone": 25.0, "modes_as_cm-1_and_gruneisen_parameter": [[23, 6.8], [50, -0.5], [58, -0.4], [62, 0.8], [73, 3.5], [81, 2.1], [84, 1.4], [85, 1.9], [87, 1.5], [102, 1.3], [115, 1.3], [117, 1.3], [119, 1.2], [123, 1.1], [133, 1.2], [141, 1.5], [144, 1.3], [154, 2.1], [158, 2.2], [171, 1.72], [175, 1.26], [186, 2.09], [193, 1.52], [200, 1.53], [218, 1.08], [234, 1.47], [246, 0.56], [251, 0.94], [255, 0.88], [261, 0.67], [282, 0.89], [296, 0.7], [318, 0.86], [321, 1.33], [344, 1.29], [353, 1.05], [391, 0.75], [398, 0.84], [405, 0.86], [450, 2.05], [481, 1.86], [489, 1.93], [495, 1.8], [516, 2.08], [569, 1.44], [577, 1.33], [634, 1.39], [650, 1.45]]}, {"at": "q = (0, 1/2, 1)", "percent_of_zone": 50.0, "modes_as_cm-1_and_gruneisen_parameter": [[21, 8.0], [45, -2.0], [52, 0.9], [69, 0.1], [72, 1.4], [75, 2.9], [81, 1.8], [86, 1.9], [97, 1.5], [98, 1.1], [105, 0.7], [109, 0.9], [128, 1.9], [136, 1.8], [137, 1.8], [140, 1.7], [143, 1.4], [148, 1.8], [157, 1.7], [172, 1.98], [180, 1.73], [182, 1.35], [203, 1.28], [212, 1.34], [217, 1.08], [228, 1.33], [243, 1.26], [255, 0.7], [261, 0.78], [273, 1.04], [279, 0.82], [281, 1.14], [296, 0.85], [316, 0.99], [344, 1.0], [362, 1.07], [386, 1.05], [390, 0.86], [414, 0.78], [447, 2.02], [489, 1.84], [492, 1.82], [501, 1.78], [512, 2.15], [565, 1.37], [577, 1.34], [622, 1.48], [656, 1.41]]}]}, "measured": ["Measured: volume 16.24 Å³/atom (diffraction)."], "ground_state": {"method": "r²SCAN", "program": "dft", "energy_above_hull_meV_per_atom": 0, "magnetic_order": "none"}, "notes_on_the_results": {"notes": ["As a check, a set that samples the zone more coarsely (one special wavevector, in a supercell of 32 atoms) gives a mean coefficient of 9.0 × 10⁻⁶/K and a mean Grüneisen parameter of 1.45, both at 300 K. Along an axis the two sets' coefficients differ by up to 0.9 × 10⁻⁶/K. Both sets were chosen by the learned potentials PET-MAD and PET-OMat, which give 11.5 and 10.2 × 10⁻⁶/K for the mean coefficient at 300 K, on structures that the potentials relaxed and DFT didn't.", "In the coarser set of wavevectors, the Grüneisen parameters of the groups of modes differ by up to 0.11, and their mean frequencies by up to 1%.", "Modes with a negative Grüneisen parameter cancel 2% of what the rest adds to the mean coefficient. In the coarser set that share is 1%.", "In DFT the crystal has no imaginary mode at the wavevectors that were calculated for these numbers, near the volume that zero-point motion gives it. It is stable throughout the zone in the learned potentials PET-MAD and PET-OMat, on structures that the potentials relaxed and DFT didn't.", "A separate calculation of its harmonic spectrum, by frozen waves, found no imaginary mode at its own wavevectors."]}, "run_times": {"this_property": ["The learned potential PET-MAD, relaxation, and quasi-harmonic phonons in supercells (16-atom unit cell): 4.1 min on 4 vCPUs (AMD EPYC).", "The learned potential PET-OMat, relaxation, and quasi-harmonic phonons in supercells (16-atom unit cell): 2.9 min on 4 vCPUs (AMD EPYC).", "r²SCAN single point, 40 runs (16 atoms, 81 k-points): 20 to 48 s each on 4 vCPUs (Intel Xeon), summing to 19 min.", "r²SCAN single point, 448 runs (32 atoms, 24 k-points): 13 to 63 s each on 16 vCPUs, summing to 3.5 h.", "Together these used 58 vCPU-hours."]}}